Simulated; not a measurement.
{"material": "amorphous SiO₂/largely crystalline HfO₂ with an oxide layer of 75% Dy and 25% B", "family": "dipole layers between amorphous silica and largely crystalline hafnia", "design": {"dopant": "Dy", "codopant": "B", "share": 25}, "added_cations_1e14_per_cm2": {"B": 1.81, "Dy": 5.44}, "method": "Learned potentials made this structure. NEP89 quenched the two films, and PET-MAD relaxed them, and then, with every mass set to 25 u, melted the middle of the stack at 5000 K, held it at 3200 K for 4.5 ps, cooled it to 1400 K in 9 ps and then to 100 K, and relaxed it. r²SCAN in our DFT code at 500 eV (PAW, Γ point, dipole correction) then relaxed it for up to 12 steps, towards 0.12 eV/Å. Atoms tagged 0 stayed where the potentials put them, and those tagged 2 moved as one body. The undoped stacks' and crystalline oxides' values were calculated beforehand in our DFT code, with the same PAW files. A threshold shift is the vacuum step of a blank, which is the same stack with a layer of HfO₂, less this stack's. The learned potential is poor for open 4f shells, so it melted Y in place of Dy, and only the DFT relaxation tells the two apart. There Dy is trivalent, with its 4f electrons held in the core, so their levels are left out of the gap.", "check_against_measurements": "This method missed its check: for six elements, differences between mean shifts were 0.32 V off, where 0.25 was allowed and predicting no change gives 0.44. That supports a large change's direction, and not its size. The other quantities are unchecked. No measured shift was compared for B. Measured with Dy alone, in other stacks: about −0.25 V from a 1 nm cap, of which an unknown share reached the interface (Van Elshocht et al., Journal of Vacuum Science and Technology B 27, 209, 2009).", "limits": "There is no silicon channel, gate metal or fixed charge, and the layer was put at the interface by hand. The potentials have no explicit long-range electrostatics. PET-MAD's energies favour large dipoles more than r²SCAN's do, so it probably exaggerates differences between layers. The slab's free faces can set its gap. The melt's height is fixed by an assumed volume for each oxide, which the added thickness mostly repeats.", "note": "This is one small glass. Its step scatters from glass to glass by 0.6 to 1.2 V, depending on the layer, so only the mean of many is a prediction. A state's shares are as our DFT code divides it among the atoms, and another division would give other shares.", "caution": "Some of these results are doubtful; see the notes after them.", "zero_of_the_shifts": "The blank only adds HfO₂ to HfO₂, which should shift nothing, yet its vacuum step lies 0.26 ± 0.05 V from that of the stack with no layer, for an unknown cause. So the zero of these shifts is unsure by about that much, and those from the blank were mostly more negative than the measured ones. This layer's mean shift is negative from the blank and positive from the stack with no layer, so the calculation doesn't show which way it moves a threshold.", "threshold_shift_of_all_cells_V": {"mean": -0.259, "standard_error": 0.069, "cells": 128, "mean_from_the_stack_with_no_layer": 0.006}, "r2SCAN": {"vacuum_step_hafnia_less_silica_eV": -0.428, "slab_gap_eV": 4.156, "highest_filled_state_shares": {"Si": 0.0, "O": 0.94, "Hf": 0.02, "B": 0.0, "Dy": 0.04}, "lowest_empty_state_shares": {"Si": 0.0, "O": 0.46, "Hf": 0.54, "B": 0.0, "Dy": 0.0}, "threshold_shift_V": -1.112, "largest_force_left_eV_per_angstrom": 0.962, "dopants": {"B": {"effective_coordination_number": 2.94, "oxygen_bond_angstrom": 1.372, "share_of_its_oxygens_on_Si": 0.17, "share_of_its_oxygens_on_Hf": 0.5}, "Dy": {"effective_coordination_number": 5.34, "oxygen_bond_angstrom": 2.277, "share_of_its_oxygens_on_Si": 0.5, "share_of_its_oxygens_on_Hf": 0.41}}, "Si_O_Si_bridges": 43, "oxygens_on_one_Si": 10, "O_O_bonds": 0}, "structure_from_the_learned_potentials": {"cell_angstrom": [10.5, 10.5, 30.0], "elements": "Si O Si O O O O Si Si Si O Si Si O O O O O Si O O O Si Si O O Si O O Si Si O Si O O O O O Si O O Si O O O O O Si Si O O O O Si Si O O O O O O Si Si O O O O Si O Si O O O Hf Hf O Hf Hf O Hf Hf O O O O O O O O O Hf Hf Hf O O O O O O O Hf Hf Hf Hf O O O O Hf O O O Hf O O Hf O O O O O Hf O O O O O Hf O O O O Hf O Hf Hf Hf Hf O O O O O Hf O O B Dy Dy O Dy O Dy Dy O O O O Dy O O O B O", "tags": "11111001000011011001110101010110000100111000010100101100000111001011101122211121121121111122211112121112121211111212221211212212111211111211122111111111111111111111", "positions_angstrom": [[6.459, 6.925, 9.983], [3.941, 8.134, 13.219], [2.037, 4.537, 10.908], [8.558, 9.48, 12.246], [7.32, 0.358, 10.292], [4.228, 0.771, 6.347], [3.615, 0.023, 8.702], [10.236, 6.326, 10.493], [8.544, 1.323, 6.463], [1.654, 8.799, 6.967], [7.317, 7.693, 6.444], [6.32, 3.353, 6.499], [7.65, 4.675, 11.278], [7.167, 3.426, 10.345], [10.498, 6.438, 8.888], [6.511, 5.863, 11.22], [8.883, 5.5, 10.62], [3.289, 8.769, 6.798], [4.272, 9.977, 7.317], [10.297, 7.824, 11.123], [5.859, 9.856, 12.289], [4.334, 10.332, 14.46], [1.027, 1.058, 6.178], [5.777, 3.111, 9.544], [3.034, 5.487, 8.364], [4.739, 2.224, 10.466], [7.544, 6.204, 7.087], [0.726, 5.351, 11.43], [8.376, 9.32, 8.327], [7.153, 9.65, 11.392], [0.331, 6.942, 14.976], [3.107, 3.1, 7.473], [0.102, 6.146, 7.308], [7.594, 2.522, 5.914], [7.888, 10.376, 6.047], [0.012, 8.475, 15.465], [9.104, 5.886, 6.78], [1.35, 9.315, 8.509], [1.405, 1.091, 11.872], [9.825, 10.336, 10.171], [7.103, 5.149, 15.997], [2.081, 4.222, 8.008], [1.308, 1.248, 7.784], [0.946, 4.78, 7.001], [2.177, 1.953, 5.4], [2.854, 3.586, 11.909], [8.712, 1.345, 8.107], [10.006, 9.383, 11.481], [7.343, 9.203, 7.047], [6.665, 4.953, 6.506], [1.653, 7.2, 14.041], [1.139, 9.95, 5.92], [7.057, 8.296, 10.517], [4.066, 5.784, 9.526], [8.544, 0.18, 9.231], [5.803, 9.532, 7.439], [6.145, 2.661, 7.978], [0.892, 7.412, 6.659], [7.179, 6.339, 8.666], [8.082, 4.199, 12.746], [1.592, 3.821, 9.521], [4.017, 2.357, 11.974], [2.012, 0.276, 8.895], [4.918, 3.121, 5.662], [3.146, 5.775, 10.877], [10.025, 1.533, 5.818], [1.665, 0.947, 10.283], [5.113, 9.201, 13.602], [5.06, 4.544, 9.412], [3.613, 2.255, 6.173], [4.901, 7.154, 9.547], [0.77, 10.059, 12.336], [2.082, 9.646, 22.751], [9.088, 7.975, 23.881], [0.349, 5.538, 22.273], [8.792, 9.237, 18.755], [9.063, 2.542, 21.608], [9.082, 9.255, 16.706], [9.098, 4.549, 22.778], [3.757, 5.797, 18.156], [5.58, 7.885, 20.107], [7.339, 6.73, 24.009], [5.594, 1.8, 19.814], [7.36, 3.611, 21.244], [5.586, 1.583, 23.455], [7.699, 3.597, 18.018], [3.785, 9.02, 20.513], [5.254, 4.497, 18.168], [2.078, 1.589, 19.704], [5.56, 7.0, 18.279], [3.829, 0.247, 23.288], [7.33, 0.247, 23.3], [5.586, 7.983, 23.875], [3.229, 5.565, 16.098], [3.844, 3.653, 21.224], [2.223, 9.814, 18.561], [2.478, 7.548, 18.233], [3.841, 9.169, 24.591], [7.298, 6.281, 20.255], [9.089, 1.579, 23.471], [0.4, 0.447, 19.359], [0.261, 4.716, 18.922], [3.914, 0.427, 19.452], [3.849, 5.542, 22.271], [3.814, 6.377, 20.272], [2.088, 1.583, 23.453], [0.417, 6.395, 20.365], [2.077, 7.076, 22.074], [7.238, 5.69, 17.864], [3.815, 1.145, 21.488], [7.357, 1.095, 21.507], [5.634, 9.712, 19.008], [2.13, 2.567, 21.586], [5.599, 4.556, 22.768], [7.93, 7.57, 16.693], [0.328, 0.245, 23.298], [5.579, 7.075, 22.069], [3.838, 6.728, 24.012], [5.608, 5.599, 13.925], [0.334, 9.165, 24.6], [6.05, 2.212, 15.945], [7.399, 0.11, 19.671], [7.328, 9.168, 24.6], [10.217, 0.476, 17.417], [2.098, 4.553, 22.77], [0.339, 6.724, 24.018], [4.366, 1.143, 17.644], [7.354, 5.539, 22.271], [0.264, 3.749, 20.854], [7.362, 8.79, 20.677], [0.461, 2.24, 12.419], [5.588, 9.648, 22.739], [5.841, 2.619, 17.907], [8.018, 10.482, 15.736], [8.886, 2.144, 17.012], [9.034, 7.596, 20.046], [5.586, 2.677, 21.701], [2.085, 7.978, 23.88], [2.83, 9.015, 16.366], [6.218, 8.629, 14.612], [0.372, 1.209, 21.525], [9.092, 7.072, 22.073], [9.082, 9.642, 22.754], [2.098, 7.983, 20.237], [5.083, 2.751, 13.052], [0.364, 9.057, 20.255], [1.947, 5.259, 15.691], [6.58, 3.595, 14.405], [7.392, 6.796, 14.683], [2.166, 4.768, 18.663], [10.174, 3.876, 13.733], [1.763, 4.512, 14.559], [3.594, 5.906, 13.611], [2.297, 9.284, 14.336], [7.268, 1.019, 17.878], [2.972, 1.119, 12.398], [9.608, 6.196, 14.218], [9.203, 6.092, 18.552], [5.809, 0.007, 16.205], [8.927, 2.909, 15.172], [0.841, 5.952, 16.226], [10.366, 3.196, 17.803], [2.504, 8.81, 17.623], [9.131, 1.427, 19.775]]}, "structure_after_r2SCAN": {"cell_angstrom": [10.5, 10.5, 30.0], "elements": "Si O Si O O O O Si Si Si O Si Si O O O O O Si O O O Si Si O O Si O O Si Si O Si O O O O O Si O O Si O O O O O Si Si O O O O Si Si O O O O O O Si Si O O O O Si O Si O O O Hf Hf O Hf Hf O Hf Hf O O O O O O O O O Hf Hf Hf O O O O O O O Hf Hf Hf Hf O O O O Hf O O O Hf O O Hf O O O O O Hf O O O O O Hf O O O O Hf O Hf Hf Hf Hf O O O O O Hf O O B Dy Dy O Dy O Dy Dy O O O O Dy O O O B O", "tags": "11111001000011011001110101010110000100111000010100101100000111001011101122211121121121111122211112121112121211111212221211212212111211111211122111111111111111111111", "positions_angstrom": [[6.46, 6.888, 9.997], [4.046, 7.711, 13.085], [1.976, 4.509, 10.872], [8.514, 9.538, 12.214], [7.286, 0.339, 10.243], [4.228, 0.771, 6.347], [3.615, 0.023, 8.702], [10.18, 6.289, 10.479], [8.544, 1.323, 6.463], [1.654, 8.799, 6.967], [7.317, 7.693, 6.444], [6.32, 3.353, 6.499], [7.629, 4.617, 11.285], [7.142, 3.374, 10.349], [10.498, 6.438, 8.888], [6.502, 5.817, 11.231], [8.862, 5.402, 10.583], [3.289, 8.769, 6.798], [4.272, 9.977, 7.317], [10.172, 7.777, 11.128], [5.703, 9.764, 12.054], [4.41, 9.872, 14.363], [1.027, 1.058, 6.178], [5.754, 3.081, 9.549], [3.034, 5.487, 8.364], [4.715, 2.221, 10.499], [7.544, 6.204, 7.087], [0.695, 5.34, 11.391], [8.376, 9.32, 8.327], [7.12, 9.619, 11.332], [0.473, 6.558, 14.9], [3.107, 3.1, 7.473], [0.102, 6.146, 7.308], [7.594, 2.522, 5.914], [7.888, 10.376, 6.047], [0.194, 8.093, 15.421], [9.104, 5.886, 6.78], [1.35, 9.315, 8.509], [1.422, 0.954, 11.889], [9.824, 10.325, 10.163], [7.319, 4.87, 16.056], [2.081, 4.222, 8.008], [1.308, 1.248, 7.784], [0.946, 4.78, 7.001], [2.177, 1.953, 5.4], [2.71, 3.497, 11.863], [8.712, 1.345, 8.107], [9.961, 9.355, 11.471], [7.343, 9.203, 7.047], [6.665, 4.953, 6.506], [1.779, 6.749, 13.937], [1.139, 9.95, 5.92], [7.135, 8.234, 10.495], [4.066, 5.752, 9.536], [8.544, 0.18, 9.231], [5.803, 9.532, 7.439], [6.145, 2.661, 7.978], [0.892, 7.412, 6.659], [7.179, 6.339, 8.666], [8.034, 4.118, 12.747], [1.545, 3.801, 9.483], [3.937, 2.346, 11.976], [2.012, 0.276, 8.895], [4.918, 3.121, 5.662], [3.156, 5.671, 10.882], [10.025, 1.533, 5.818], [1.687, 0.916, 10.294], [5.156, 8.869, 13.34], [5.064, 4.521, 9.388], [3.613, 2.255, 6.173], [4.898, 7.123, 9.581], [0.805, 9.908, 12.293], [2.182, 8.92, 22.598], [9.188, 7.248, 23.728], [0.449, 4.812, 22.12], [9.137, 8.728, 18.634], [9.162, 1.841, 21.472], [9.312, 9.02, 16.563], [9.198, 3.822, 22.626], [3.828, 5.12, 18.021], [5.679, 7.202, 19.994], [7.439, 6.003, 23.856], [5.657, 1.132, 19.654], [7.455, 2.886, 21.1], [5.686, 0.856, 23.302], [7.739, 2.9, 17.95], [3.872, 8.328, 20.372], [5.292, 3.765, 17.993], [2.178, 0.905, 19.551], [5.65, 6.29, 18.192], [3.929, -0.479, 23.135], [7.43, -0.48, 23.147], [5.686, 7.257, 23.722], [3.304, 4.999, 15.974], [3.944, 2.94, 21.076], [2.281, 9.132, 18.406], [2.606, 6.873, 18.109], [3.941, 8.443, 24.438], [7.364, 5.517, 20.13], [9.189, 0.852, 23.318], [0.48, -0.239, 19.257], [0.337, 4.072, 18.753], [4.02, -0.278, 19.274], [3.949, 4.815, 22.118], [3.9, 5.666, 20.131], [2.188, 0.856, 23.3], [0.523, 5.694, 20.208], [2.177, 6.349, 21.922], [7.259, 4.874, 17.981], [3.914, 0.425, 21.333], [7.433, 0.36, 21.348], [5.758, 9.042, 18.991], [2.24, 1.847, 21.436], [5.699, 3.829, 22.615], [7.698, 7.834, 16.399], [0.428, -0.482, 23.145], [5.679, 6.348, 21.916], [3.938, 6.001, 23.859], [5.712, 5.434, 14.095], [0.434, 8.438, 24.447], [6.273, 1.712, 15.789], [7.549, -0.576, 19.503], [7.428, 8.441, 24.447], [10.394, 0.107, 17.322], [2.198, 3.826, 22.617], [0.439, 5.997, 23.865], [4.553, 0.354, 17.442], [7.454, 4.813, 22.118], [0.347, 3.054, 20.675], [7.544, 8.053, 20.439], [0.398, 2.041, 12.396], [5.688, 8.921, 22.586], [5.896, 1.883, 17.749], [8.498, 10.418, 15.504], [8.922, 1.637, 16.733], [9.239, 6.984, 19.901], [5.679, 1.953, 21.562], [2.185, 7.252, 23.727], [2.98, 8.328, 16.243], [6.515, 8.413, 14.089], [0.48, 0.492, 21.376], [9.192, 6.345, 21.92], [9.182, 8.916, 22.601], [2.211, 7.272, 20.119], [4.884, 2.966, 13.079], [0.487, 8.333, 20.212], [1.995, 4.776, 15.593], [6.647, 3.373, 14.451], [7.491, 6.533, 14.68], [2.238, 4.08, 18.501], [10.145, 3.641, 13.682], [1.749, 4.053, 14.473], [3.704, 5.375, 13.561], [2.432, 8.819, 14.291], [7.404, 0.314, 17.703], [2.988, 1.056, 12.41], [9.672, 5.929, 14.179], [9.245, 5.542, 18.393], [6.208, -0.569, 15.87], [8.86, 2.67, 15.017], [0.945, 5.552, 16.136], [10.403, 2.762, 17.446], [2.621, 8.128, 17.492], [9.233, 0.796, 19.66]]}, "notes_on_the_results": {"known_limit": "Where our DFT code holds a lanthanide's 4f shell in the core, it uses pslibrary's PAW files with an added f projector. That projector was set by agreement with VASP, so a repeat in VASP isn't wholly independent. "}, "run_times": ["melt and quench of 2 cells with the learned potential PET-MAD, 64 runs (164 atoms): 3,274 to 5,510 s each on 4 vCPUs (AMD EPYC).", "r²SCAN relaxation in our DFT code, 128 runs (164 atoms): 138 to 979 s each on 16 vCPUs (AMD EPYC, Intel Xeon).", "HSE06 single point in our DFT code, 4 runs (164 atoms): 504 to 807 s each on 16 vCPUs (AMD EPYC)."]}